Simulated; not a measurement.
{"formula": "Sr3GaN3", "space_group": "Pnma", "property": "relaxed structure and formation energy", "method": {"name": "r²SCAN", "program": "dft", "known_error": "On compounds other than oxides and halides in our tests, it missed measured formation enthalpies by 0.06 eV per atom and volumes by 1.6% on average. Its competing phases and elements may have used any of our builds. Put on one zero, their energies agreed within 0.13 meV per atom in nine of ten, but about one magnetic run in fifty ended in another state."}, "notes": ["A learned potential took the relaxation's first steps, and DFT finished it. No distortion of lower symmetry was looked for, except any that an order of spins or orbitals brings, so the crystal may be unstable against one.", "The hull is built from a list of measured and predicted phases of these elements, in the same method. Most of those were relaxed by a learned potential and then loosely by DFT, which in a few left the potential's cell as it was.", "A label such as Sr1 counts that element's sites, in the structure's order.", "The formation energy is relative to fcc Sr (ferromagnetic in r²SCAN, unlike the real metal; the moments lower that metal by about 8 meV per Sr atom), α-Ga and N₂ molecules.", "The gap in r²SCAN is typically 20 to 30% too narrow, by our tests."], "structure": {"cell": {"a": 11.325, "b": 3.621, "c": 11.705}, "sites": [["Sr", "4c", 0.0866, 0.25, 0.097], ["Sr", "4c", 0.2774, 0.25, 0.3057], ["Sr", "4c", 0.3719, 0.25, 0.0128], ["Ga", "4c", 0.0409, 0.25, 0.7106], ["N", "4c", 0.0412, 0.25, 0.3444], ["N", "4c", 0.0714, 0.25, 0.8755], ["N", "4c", 0.2068, 0.25, 0.639]], "relaxed_in": "r²SCAN", "before_relaxation": {"source": "a calculated one from the Alexandria database", "space_group": "Pnma", "cell": {"a": 11.479, "b": 3.649, "c": 11.836}, "sites": [["Sr", "4c", 0.0862, 0.25, 0.0961], ["Sr", "4c", 0.2791, 0.25, 0.3058], ["Sr", "4c", 0.3735, 0.25, 0.0155], ["Ga", "4c", 0.0382, 0.25, 0.7113], ["N", "4c", 0.0441, 0.25, 0.3449], ["N", "4c", 0.0689, 0.25, 0.8762], ["N", "4c", 0.2049, 0.25, 0.6404]]}}, "values": {"formation_energy_eV_per_atom": -0.721, "energy_above_hull_meV_per_atom": 84, "cohesive_energy_eV_per_atom": 3.95, "band_gap_eV": 1.48, "gap_is_direct": false, "least_direct_gap_eV": 1.49, "density_g_per_cm3": 5.18, "volume_Å3_per_atom": 17.14, "magnetic_order": "none", "dimensions_of_bonding": 3, "is_polar": false, "nearest_neighbours_Å": {"Ga–N": 1.96, "Sr–N": 2.5}, "neighbours": {"Sr1": "6 N (3 at 2.57 to 2.60 and 3 at 2.94 to 3.00 Å) [SrN₆ octahedron, uneven bonds, angles 74 to 102°]", "Sr2": "5 N (2 at 2.62, 2 at 2.67 and 1 at 2.71 Å) [distorted SrN₅ square pyramid; 1 more N at 3.47 Å]", "Sr3": "5 N (2 at 2.50, 1 at 2.54 and 2 at 2.85 Å) [distorted SrN₅ square pyramid]", "Ga": "4 N (1 at 1.96, 1 at 2.06 and 2 at 2.13 Å) [GaN₄ tetrahedron, angles 104 to 116°]", "N1": "2 Ga at 2.13 Å (116° apart) and 5 Sr at 2.54 to 2.94 Å", "N2": "1 Ga at 1.96 Å and 5 Sr (2 at 2.57, 1 at 2.60 and 2 at 2.62 Å)", "N3": "1 Ga at 2.06 Å and 6 Sr (2 at 2.50, 2 at 2.67 and 2 at 3.00 Å)"}, "shortest_distances_of_other_pairs_Å": {"Sr–Ga": 2.96, "Sr–Sr": 3.26, "Ga–Ga": 3.62}, "lowest_mixture_of_other_formulas": [{"formula": "Sr6GaN5", "space_group": "P6_3/mcm", "share_of_atoms": 0.571, "formation_energy_eV_per_atom": -0.763, "structure_is_from": "the Materials Project"}, {"formula": "Sr3Ga2N4", "space_group": "Pnna", "share_of_atoms": 0.429, "formation_energy_eV_per_atom": -0.791, "structure_is_from": "the Materials Project"}], "energy_above_that_mixture_meV_per_atom": 54}, "measured": ["Measured on Sr3GaN3 (hexagonal, P63/m): density 4.616 g/cm³ (235 K, X-ray density).", "Measured on Sr3GaN3 (hexagonal, P63/m): density 4.616 g/cm³ (235 K, calculated from X-ray cell).", "Measured on Sr3GaN3 (P63/m): volume 19.25 Å³/atom (235 K, diffraction)."], "notes_on_the_results": {"notes": ["Through its 6 N, Sr1 shares a face with 1 Sr, edges with 6 Sr and 2 Ga, and corners with 11 Sr (Sr–N–Sr 106 to 169°) and 3 Ga. Through its 5 N, Sr2 shares a face with 1 Sr, edges with 4 Sr and 2 Ga, and corners with 11 Sr (Sr–N–Sr 77 to 169°) and 2 Ga. Through its 5 N, Sr3 shares edges with 6 Sr and 3 Ga, and corners with 10 Sr (Sr–N–Sr 77 to 161°) and 2 Ga. Through its 4 N, Ga shares edges with 7 Sr, and corners with 7 Sr and 2 Ga (Ga–N–Ga 116°).", "The crystal lies 84 meV per atom above another structure of this formula, a measured one (COD 4313275) in space group P6_3/m. That structure has a formation energy of −0.805 eV per atom and 19.2 Å³ per atom, and is listed with 14 atoms in its primitive cell. On its own mesh of k-points, that structure's gap is 0.9 eV in r²SCAN (a full calculation, which looks between those k-points, may find it up to 1 eV narrower, or closed).", "No moments survive from a start with parallel spins.", "The band gap is indirect, from a point near k = (0.39, 0, 0) to Γ. At their nearest, the two edges' k-points lie 0.22 Å⁻¹ apart. The least direct gap lies at Γ. Here k is in the reciprocal axes of the conventional cell."]}, "run_times": {"relaxation_and_ground_state": ["The learned potential PET-MAD, first guess at the structure, which DFT may not use (28 atoms): 16 s on 4 vCPUs (AMD EPYC).", "r²SCAN single point (28 atoms, 24 k-points, spin-polarised): 23 s on 4 vCPUs (AMD EPYC).", "r²SCAN single point (28 atoms, 90 k-points): 10 s on 16 vCPUs (AMD EPYC).", "r²SCAN relaxation (28 atoms, 24 k-points, 6 steps): 10 s on 16 vCPUs (AMD EPYC).", "r²SCAN single point with band energies, 2 runs (28 atoms, 24 k-points): 9 s (bands at 16 k-points) and 14 s (bands at 59 k-points) on 16 vCPUs (AMD EPYC).", "r²SCAN single point with band energies (28 atoms, 24 k-points, bands at 8 k-points): 45 s on 4 vCPUs (Intel Xeon).", "Together these used 17 vCPU-minutes."]}}